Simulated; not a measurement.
{"reaction": "[In(C₆H₄O₂)(H₂O)₄]⁺ + C₆H₄O₂²⁻ ⇌ [In(C₆H₄O₂)₂(H₂O)₂]⁻ + 2 H₂O", "what": "Binding of C₆H₄O₂²⁻, to give In(III) with 2 × catecholate, at a net charge of −1", "ligand": {"name": "catecholate", "as_a_neutral_molecule": "C₆H₆O₂", "SMILES_without_its_movable_protons,_and_with_its_donors_numbered": "[O-:1]c1ccccc1[O-:2]"}, "about": "An equilibrium in water at 25 °C and infinite dilution, of the sort that decides what wet etches, cleans and polishes dissolve and keep in solution. A complex here has one central atom, and is given in its lowest form found, with whatever number of bound waters that has. Ions and ligands are crossed to fill series, so many of these species would really precipitate, polymerise or react further, or form too slowly to be seen, and none of that is considered.", "series": ["Binding of C₆H₄O₂²⁻, to give M(III) with 2 × catecholate, at a net charge of −1", "Binding of L, with a charge of −2, to give In(III) with 2 × L, at a net charge of −1", "Binding of C₆H₄O₂²⁻, to give In(III) with n × catecholate, at a net charge of +3 − 2n"], "method": {"solvent": "There are two models of the water, both inside a continuum. The fuller one gives each solute 12 explicit outer waters, beyond any that are bound to its centre. The other has no outer waters. The continuum has no hydrogen bonds, and hydrates small or highly charged ions too weakly, so without outer waters a reaction that neutralises charge is often too favourable by many powers of ten.", "structures": "The learned potential OrbMol-v2, with a cheap continuum and corrections from DFT, searched the number of bound waters, the donors, the protons' places, the shape and the conformation. The lowest forms were then relaxed in B3LYP-D4 by PySCF, in C-PCM water with SMD's radii, with def2-SVP on H to F, def2-TZVP on heavier atoms (less the main groups' f functions), and diffuse functions on N, chalcogens and halogens. They were ranked by their free energy in ωB97M-V, the main method, less 8 kJ/mol for each bound water, which is our estimate of its gain from outer waters. The lowest was given outer waters, as were any close second and any likely form with one or two more bound waters, which may last only among outer ones. The lowest of those was then taken, by that method and the potential's vibrations, or by DFT's own where those were in doubt. It's used in every method. The model with no outer waters uses the form from which that cluster was begun, which needn't be its own lowest. Except under its clusters, a species is described below as it is with no outer waters.", "outer_waters": "The learned potential searched about 250 arrangements of the outer waters on that form, and B3LYP-D4 relaxed the whole of the likeliest cluster in which the solute keeps its protons and ligands. Its vibrations are from one-sided differences of DFT's forces, less the potential's estimate of their anharmonic error. A solute X has the chemical potential of X(H₂O)₁₂, less that of (H₂O)₁₂ at a twelfth of the liquid's concentration. One minimum so stands for the liquid's many arrangements. Bound waters may come off as it relaxes, which leaves more than 12 outer ones, and those further ones are subtracted at water's own chemical potential. The solute's conformation isn't searched again among the waters, so it may keep an inner hydrogen bond that they would really open. A free ligand, or an ion with only water's ligands, usually has the mean of two or three independent searches. Any CCSD(T) value with outer waters is ωB97M-V's, plus what CCSD(T) changes in the reaction without them, in which each proton is for this counted as H₃O⁺ less H₂O. There is none if a species has another form among the waters.", "free_energies": "All methods share the terms for nuclear motion: a rigid rotor with B3LYP-D4's unscaled harmonic vibrations, from differences of its forces, with Grimme's free-rotor entropy for modes under about 100 cm⁻¹. Small imaginary wavenumbers, which waters' nearly free turns often give, count as real. The terms include the spin's multiplicity and the symmetry number, which for a complex and its clusters is that of its donors on the nearest ideal polyhedron, halved if it's chiral and its ligand isn't. A linear complex has the whole molecule's, if that is larger. Other forms, conformers and orbital degeneracy aren't counted. Solutes are at 1 mol/L, and water is the pure liquid.", "energies": "Final energies are single points by PySCF, in the def2-TZVPD basis with density fitting, in SMD's continuum of water at 25 °C, with SMD18's radii for Br and I and at least 2 Å for each metal. Elements past Kr have def2's scalar-relativistic core potentials, and there is no other relativity, no spin–orbit coupling and no counterpoise correction. The second continuum is C-PCM, with 1.2 times the van der Waals radii (1.32 Å for H, and at least 2.4 Å for metals) and no surface tensions. The values in a vacuum are on the same structures. There most ions with two or more negative charges don't bind their last electrons, which only the basis holds in.", "water": "With outer waters, a water molecule's chemical potential is the step from (H₂O)₁₂ to (H₂O)₁₃, by the means of about 16 searches of each. Without them, it's that of one molecule in the continuum, at 55.34 mol/L.", "properties": "Charges, spins and Wiberg's bond orders are of ωB97M-V's orbitals in SMD, in intrinsic atomic orbitals that are built on the free atoms' Hartree–Fock orbitals. The frontier levels are that calculation's too, where the lowest empty one is often a diffuse state, and the dipole is about the centre of mass.", "tests": "Of 464 species that were searched again with twice the starts, 13 came out over 14 kJ/mol lower with outer waters, which is 2.5 powers of ten in a constant, and 13 as much higher. The largest fall was 25 kJ/mol. Of 925 searches of outer waters on ions that had several, 1 ended over 25 kJ/mol above their middle one, or the lower of two. Such a stray is left out, but wouldn't be noticed in a complex with a ligand, which nearly always has only one. In 189 reactions with no outer waters, ωB97M-V/def2-QZVPPD was 2.9 kJ/mol from the main method on average (4.2% of their free energies' mean size). In 189 reactions with no outer waters, ωB97M-V by Psi4 was 0.9 kJ/mol from the main method on average (1.3% of their free energies' mean size).", "runs": "The runs below include those on rival forms, whose warnings needn't apply to the forms that are used."}, "results": [{"model": "with 12 outer waters", "equation": "[In(C₆H₄O₂)(H₂O)₄]⁺ + C₆H₄O₂²⁻ ⇌ [In(C₆H₄O₂)₂(H₂O)₂]⁻ + 2 H₂O", "known_error": "Against 553 binding constants that were measured, or follow from measured constants, ωB97M-V's values with 12 outer waters were 2.5 powers of ten off on average (50% of their mean size), with a mean error of +1.8. The other methods' average misses were: PBE0-D3(BJ) 3.3, r²SCAN-D4 2.9, CCSD(T) 2.5 (on 131). Between like-charged cases that differ only in the ion or the ligand, the 2741 changes were off by 67% of their measured mean size, and 92% of the 1754 of a power of ten or more had the right sign. Within one oxidation state, the 2708 changes were off by 67% of their measured mean size, and 92% of the 1736 of a power of ten or more had the right sign. The check of ωB97M-V, whose marks were 2 powers of ten, 50% and 85%, was missed. For the 172 with a ligand that we class, like this one, as binding by two donors, the mean error was +2.3, with a standard deviation of 1.8. For the 7 with this case's charges, the mean error was +0.3, with a standard deviation of 2.8. For the 17 with this ion, the mean error was +0.4, with a standard deviation of 2.4. For the 9 with this ligand, the mean error was +2.7, with a standard deviation of 2.2.", "scatter": "Independent searches of one solute's outer waters scatter by about 6 kJ/mol, which here is a standard deviation of about 1.5 in the value.", "log₁₀ K of binding": {"ωB97M-V": 15.0, "PBE0-D3(BJ)": 14.2, "r²SCAN-D4": 12.9}, "agreement": "The 3 methods agree in sign, and span 2.1, or 14% of ωB97M-V's value. They share the structures and the model of the water, whose errors aren't in that spread."}, {"model": "with no outer waters", "equation": "[In(C₆H₄O₂)(H₂O)₄]⁺ + C₆H₄O₂²⁻ ⇌ [In(C₆H₄O₂)₂(H₂O)₂]⁻ + 2 H₂O", "known_error": "Against 553 binding constants that were measured, or follow from measured constants, ωB97M-V's values with no outer waters were 9.3 powers of ten off on average (185% of their mean size), with a mean error of +9.3. The other methods' average misses were: PBE0-D3(BJ) 10.0, r²SCAN-D4 10.1, LC-ωPBE-D3(BJ) 10.4, CCSD(T) 9.1 (on 188). Between like-charged cases that differ only in the ion or the ligand, the 2741 changes were off by 121% of their measured mean size, and 93% of the 1754 of a power of ten or more had the right sign. Within one oxidation state, the 2708 changes were off by 120% of their measured mean size, and 93% of the 1736 of a power of ten or more had the right sign. The check of ωB97M-V, whose marks were 2 powers of ten, 50% and 85%, was missed. For the 172 with a ligand that we class, like this one, as binding by two donors, the mean error was +9.8, with a standard deviation of 4.6. For the 7 with this case's charges, the mean error was +9.1, with a standard deviation of 3.3. For the 17 with this ion, the mean error was +11.2, with a standard deviation of 5.1. For the 9 with this ligand, the mean error was +15.7, with a standard deviation of 6.3.", "log₁₀ K of binding": {"ωB97M-V": 30.0, "PBE0-D3(BJ)": 29.7, "r²SCAN-D4": 29.5, "LC-ωPBE-D3(BJ)": 30.7}, "agreement": "The 4 methods agree in sign, and span 1.2, or 4% of ωB97M-V's value. They share the structures and the model of the water, whose errors aren't in that spread.", "in_another_continuum": {"ωB97M-V in C-PCM": 42.4}}], "free_energy's_parts_kJ_per_mol": {"ωB97M-V energy in a vacuum": -1202.1, "ωB97M-V SMD solvation": 1033.6, "B3LYP-D4 nuclear motion, with spin and symmetry": -2.8, "total with no outer waters": -171.3, "ωB97M-V change to the model with outer waters": 85.6, "total with 12 outer waters": -85.7}, "species": [{"species": "[In(C₆H₄O₂)(H₂O)₄]⁺", "spin": "singlet", "coordination_number": 6, "shape": "octahedral", "opposite_each_other": ["H₂O and H₂O", "H₂O and phenolic O of C₆H₄O₂", "H₂O and phenolic O of C₆H₄O₂"], "bonds_to_the_centre": [{"donor": "phenolic O of C₆H₄O₂", "B3LYP-D4_lengths_Å": [2.106, 2.108], "ωB97M-V_bond_orders": [0.47, 0.47]}, {"donor": "H₂O", "B3LYP-D4_lengths_Å": [2.23, 2.23, 2.271, 2.279], "ωB97M-V_bond_orders": [0.3, 0.29, 0.27, 0.27]}], "ωB97M-V_charges_e": {"In": 1.65, "C₆H₄O₂": -1.35, "H₂O, on average": 0.18}, "most_positive_proton": {"on": "O", "ωB97M-V_charge_e": 0.446, "B3LYP-D4_bond_length_Å": 0.974}, "ωB97M-V_levels_eV": {"highest filled": -7.536, "lowest empty": 0.086}, "ωB97M-V_dipole_D": 21.34, "ωB97M-V_SMD_solvation_energy_kJ_per_mol": -461.4, "B3LYP-D4_zero_point_energy_kJ_per_mol": 484.4, "symmetry_number": 2, "searched": {"relaxations by the learned potential": 528, "constitutions ranked by DFT": 59, "forms that DFT began to relax": 19}, "other_forms": [{"form": "[In(C₆H₅O₂)(OH)(H₂O)₄]⁺", "spin": "singlet", "shape": "octahedral", "donors": {"phenolic O of C₆H₅O₂": 1, "H₂O": 4, "OH": 1}, "the_ligands'_movable_protons_are_on": {"phenolic O": 1}, "free_energy_above_it_with_no_outer_waters_kJ_per_mol": {"ωB97M-V": 21.4, "PBE0-D3(BJ)": 22.6, "r²SCAN-D4": 23.3, "LC-ωPBE-D3(BJ)": 24.4}}, {"form": "[In(C₆H₅O₂)(OH)(H₂O)₃]⁺", "spin": "singlet", "shape": "octahedral", "donors": {"phenolic OH of C₆H₅O₂": 1, "phenolic O of C₆H₅O₂": 1, "OH": 1, "H₂O": 3}, "the_ligands'_movable_protons_are_on": {"phenolic O, bound to the centre": 1}, "free_energy_above_it_with_no_outer_waters_kJ_per_mol": {"ωB97M-V": 19.6, "PBE0-D3(BJ)": 21.9, "r²SCAN-D4": 25.6, "LC-ωPBE-D3(BJ)": 18.3}}], "forms_compared_with_outer_waters": {"about": "Each is from its own search, and as DFT left it. Their free energies are by ωB97M-V and the learned potential's vibrations, and are unsure by about 10 kJ/mol. ", "forms": [{"form": "[In(C₆H₄O₂)(H₂O)₄]⁺", "spin": "singlet", "shape": "octahedral", "donors": {"phenolic O of C₆H₄O₂": 2, "H₂O": 4}, "free_energy_kJ_per_mol": 0}, {"form": "[In(C₆H₅O₂)(OH)(H₂O)₄]⁺", "spin": "singlet", "shape": "octahedral", "donors": {"phenolic O of C₆H₅O₂": 1, "H₂O": 4, "OH": 1}, "the_ligands'_movable_protons_are_on": {"phenolic O": 1}, "free_energy_kJ_per_mol": 34}]}, "its_clusters_with_outer_waters": [{"hydrogen_bonds_given_to_the_outer_waters": 8, "hydrogen_bonds_taken_from_them": 5, "ωB97M-V_charge_on_them_e": 0.41, "B3LYP-D4_bonds_to_the_centre_Å": {"phenolic O of C₆H₄O₂": [2.154, 2.158], "H₂O": [2.188, 2.19, 2.214, 2.275]}, "ωB97M-V_chemical_potential_less_that_with_no_outer_waters_kJ_per_mol": -54.2}]}, {"species": "C₆H₄O₂²⁻", "spin": "singlet", "ωB97M-V_most_negative_donor's_charge_e": -0.92, "ωB97M-V_levels_eV": {"highest filled": -6.271, "lowest empty": 1.374}, "ωB97M-V_dipole_D": 12.17, "ωB97M-V_SMD_solvation_energy_kJ_per_mol": -926.7, "B3LYP-D4_zero_point_energy_kJ_per_mol": 218.0, "symmetry_number": 2, "searched": {"relaxations by the learned potential": 132, "constitutions ranked by DFT": 1, "forms that DFT began to relax": 3}, "its_clusters_with_outer_waters": [{"hydrogen_bonds_given_to_the_outer_waters": 0, "hydrogen_bonds_taken_from_them": 6, "ωB97M-V_charge_on_them_e": -0.68, "ωB97M-V_chemical_potential_less_that_with_no_outer_waters_kJ_per_mol": -67.7}, {"hydrogen_bonds_given_to_the_outer_waters": 0, "hydrogen_bonds_taken_from_them": 6, "ωB97M-V_charge_on_them_e": -0.68, "ωB97M-V_chemical_potential_less_that_with_no_outer_waters_kJ_per_mol": -67.4}, {"hydrogen_bonds_given_to_the_outer_waters": 0, "hydrogen_bonds_taken_from_them": 6, "ωB97M-V_charge_on_them_e": -0.65, "ωB97M-V_chemical_potential_less_that_with_no_outer_waters_kJ_per_mol": -65.4}]}, {"species": "[In(C₆H₄O₂)₂(H₂O)₂]⁻", "spin": "singlet", "coordination_number": 6, "shape": "octahedral", "opposite_each_other": ["H₂O and H₂O", "phenolic O of C₆H₄O₂ and phenolic O of C₆H₄O₂", "phenolic O of C₆H₄O₂ and phenolic O of C₆H₄O₂"], "bonds_to_the_centre": [{"donor": "phenolic O of C₆H₄O₂", "B3LYP-D4_lengths_Å": [2.131, 2.132, 2.134, 2.134], "ωB97M-V_bond_orders": [0.43, 0.43, 0.43, 0.43]}, {"donor": "H₂O", "B3LYP-D4_lengths_Å": [2.368, 2.368], "ωB97M-V_bond_orders": [0.22, 0.22]}], "ωB97M-V_charges_e": {"In": 1.53, "C₆H₄O₂, on average": -1.4, "H₂O, on average": 0.14}, "most_positive_proton": {"on": "O", "ωB97M-V_charge_e": 0.43, "B3LYP-D4_bond_length_Å": 0.972}, "ωB97M-V_levels_eV": {"highest filled": -7.238, "lowest empty": 0.453}, "ωB97M-V_dipole_D": 3.55, "ωB97M-V_SMD_solvation_energy_kJ_per_mol": -292.9, "B3LYP-D4_zero_point_energy_kJ_per_mol": 579.1, "symmetry_number": 4, "searched": {"relaxations by the learned potential": 528, "constitutions ranked by DFT": 58, "forms that DFT began to relax": 13}, "other_forms": [{"form": "[In(C₆H₄O₂)(C₆H₅O₂)(OH)(H₂O)₂]⁻", "spin": "singlet", "shape": "octahedral", "donors": {"phenolic O of C₆H₅O₂": 1, "phenolic O of C₆H₄O₂": 2, "H₂O": 2, "OH": 1}, "the_ligands'_movable_protons_are_on": {"phenolic O": 1}, "free_energy_above_it_with_no_outer_waters_kJ_per_mol": {"ωB97M-V": 20.5, "PBE0-D3(BJ)": 22.1, "r²SCAN-D4": 22.2, "LC-ωPBE-D3(BJ)": 23.1}}, {"form": "[In(C₆H₄O₂)₂(H₂O)]⁻", "spin": "singlet", "shape": "square pyramidal", "donors": {"phenolic O of C₆H₄O₂": 4, "H₂O": 1}, "free_energy_above_it_with_no_outer_waters_kJ_per_mol": {"ωB97M-V": 8.9, "PBE0-D3(BJ)": 4.0, "r²SCAN-D4": 10.7, "LC-ωPBE-D3(BJ)": 4.6}}], "B3LYP-D4_harmonic_wavenumbers_cm⁻¹": "92i 15 31 41 54 84 88 90 117 127 129 179 204 206 226 241 249 265 273 312 312 420 427 473 474 519 522 522 527 536 539 584 584 617 622 625 629 755 756 757 758 793 796 865 866 868 873 937 938 979 979 1046 1046 1108 1108 1143 1143 1218 1226 1272 1280 1287 1289 1348 1348 1472 1472 1508 1510 1578 1580 1609 1610 1624 1625 3160 3160 3165 3165 3174 3174 3186 3186 3743 3744 3820 3821", "B3LYP-D4_atoms_Å": "In 0.000 0.000 0.000; O 0.005 1.220 -1.748; C 1.036 0.899 -2.550; C 1.250 1.549 -3.774; C 2.331 1.202 -4.600; C 3.213 0.193 -4.206; C 3.015 -0.469 -2.984; C 1.942 -0.138 -2.145; O 1.739 -0.765 -0.972; H 0.553 2.337 -4.072; H 2.476 1.725 -5.550; H 4.058 -0.085 -4.842; H 3.698 -1.262 -2.664; O -1.697 0.797 1.014; C -1.919 0.137 2.164; C -2.979 0.475 3.017; C -3.199 -0.224 4.214; C -2.351 -1.276 4.571; C -1.284 -1.629 3.730; C -1.048 -0.944 2.530; O -0.030 -1.270 1.715; H -3.636 1.301 2.727; H -4.033 0.060 4.862; H -2.513 -1.827 5.501; H -0.614 -2.451 3.999; O -1.406 -1.521 -1.147; O 1.347 1.595 1.117; H -1.038 -1.795 -2.004; H -1.536 -2.347 -0.651; H 2.291 1.478 0.918; H 1.281 1.522 2.084", "forms_compared_with_outer_waters": {"about": "Each is from its own search, and as DFT left it. Their free energies are by ωB97M-V and the learned potential's vibrations, and are unsure by about 10 kJ/mol. ", "forms": [{"form": "[In(C₆H₄O₂)₂(H₂O)₂]⁻", "spin": "singlet", "shape": "octahedral", "donors": {"phenolic O of C₆H₄O₂": 4, "H₂O": 2}, "free_energy_kJ_per_mol": 0}, {"form": "[In(C₆H₄O₂)(C₆H₅O₂)(OH)(H₂O)₂]⁻", "spin": "singlet", "shape": "octahedral", "donors": {"phenolic O of C₆H₅O₂": 1, "phenolic O of C₆H₄O₂": 2, "H₂O": 2, "OH": 1}, "the_ligands'_movable_protons_are_on": {"phenolic O": 1}, "free_energy_kJ_per_mol": 25}]}, "its_clusters_with_outer_waters": [{"hydrogen_bonds_given_to_the_outer_waters": 4, "hydrogen_bonds_taken_from_them": 8, "ωB97M-V_charge_on_them_e": -0.23, "B3LYP-D4_bonds_to_the_centre_Å": {"phenolic O of C₆H₄O₂": [2.139, 2.153, 2.154, 2.165], "H₂O": [2.294, 2.31]}, "ωB97M-V_chemical_potential_less_that_with_no_outer_waters_kJ_per_mol": -53.5}], "the_first_cluster's_B3LYP-D4_atoms_Å": "In 0.000 0.000 0.000; O -0.128 1.209 -1.777; C 0.860 0.895 -2.646; C 0.893 1.422 -3.942; C 1.933 1.090 -4.824; C 2.948 0.224 -4.410; C 2.927 -0.313 -3.115; C 1.896 0.009 -2.224; O 1.859 -0.491 -0.969; H 0.093 2.099 -4.251; H 1.943 1.512 -5.832; H 3.762 -0.038 -5.091; H 3.715 -0.992 -2.778; O -1.836 0.570 0.939; C -1.967 0.006 2.154; C -3.017 0.347 3.016; C -3.123 -0.237 4.287; C -2.172 -1.168 4.711; C -1.112 -1.520 3.861; C -0.998 -0.950 2.586; O 0.021 -1.265 1.757; H -3.752 1.081 2.676; H -3.951 0.044 4.943; H -2.246 -1.626 5.701; H -0.356 -2.243 4.178; O -0.933 -1.719 -1.198; O 1.113 1.619 1.215; H -1.917 -1.587 -1.293; H -0.790 -2.556 -0.699; H 2.075 1.378 1.170; H 0.879 1.579 2.181; O -3.904 3.348 -1.211; H -4.780 3.092 -0.884; H -3.320 3.347 -0.410; O 3.018 0.252 4.447; H 3.012 -0.452 3.759; H 3.770 0.819 4.218; O 0.003 -3.637 0.538; H -0.021 -2.852 1.148; H -0.435 -4.363 1.004; O 0.231 3.627 -0.582; H 0.060 2.842 -1.159; H 0.719 3.211 0.155; O 2.710 -2.922 -0.053; H 2.453 -2.066 -0.476; H 1.852 -3.364 0.108; O 3.577 0.522 0.862; H 3.427 -0.158 1.550; H 3.103 0.136 0.083; O -2.706 1.259 -2.624; H -1.755 1.279 -2.347; H -3.134 2.007 -2.146; O 0.614 1.437 3.876; H -0.002 0.688 3.960; H 1.493 1.069 4.148; O -2.119 3.218 0.853; H -1.320 3.477 0.335; H -2.051 2.224 0.898; O -1.116 3.697 3.450; H -1.472 3.535 2.548; H -0.488 2.966 3.607; O 2.580 -1.669 2.498; H 1.618 -1.490 2.328; H 2.840 -2.199 1.713; O -3.512 -1.084 -1.565; H -3.905 -0.894 -0.699; H -3.286 -0.190 -1.947"}], "run_times": ["a search by a learned potential (OrbMol-v2, with a cheap continuum), with single points by B3LYP-D4 in C-PCM water in PySCF, 3 runs (3 to 31 atoms): 18 to 919 s each on 8 vCPUs (AMD EPYC).", "relaxation of the likeliest forms by B3LYP-D4 in C-PCM water, in PySCF, 5 runs (31 to 34 atoms): 340 to 1,412 s each on 16 vCPUs (AMD EPYC, Intel Xeon).", "a search by a learned potential (OrbMol-v2, with a cheap continuum), with single points and forces by B3LYP-D4 in C-PCM water in PySCF, 2 runs (31 atoms): 895 to 1,030 s each on 8 vCPUs (Intel Xeon).", "relaxation of the likeliest forms by B3LYP-D4 in C-PCM water, in PySCF, 2 runs (25 to 28 atoms): 255 to 1,324 s each on 8 vCPUs (AMD EPYC).", "relaxation of the likeliest forms by B3LYP-D4 in C-PCM water, in PySCF, 2 runs (3 to 12 atoms): 17 to 85 s each on 4 vCPUs (AMD EPYC).", "vibrations by B3LYP-D4 in C-PCM water, in PySCF, 2 runs (3 to 12 atoms): 5 to 221 s each on 4 vCPUs (AMD EPYC).", "def2-TZVPD single points in PySCF, in four functionals in SMD water, and in ωB97M-V also in C-PCM and a vacuum, 8 runs (3 to 25 atoms): 11 to 1,731 s each on 4 vCPUs (AMD EPYC, Intel Xeon).", "def2-TZVPD single points in PySCF, in four functionals in SMD water, and in ωB97M-V also in C-PCM and a vacuum, 10 runs (28 to 31 atoms): 766 to 1,746 s each on 8 vCPUs (AMD EPYC, Intel Xeon).", "vibrations by B3LYP-D4 in C-PCM water, in PySCF, 5 runs (25 to 28 atoms): 726 to 1,398 s each on 16 vCPUs (AMD EPYC, Intel Xeon).", "a search for forms with more bound waters by a learned potential (OrbMol-v2, with a cheap continuum), with single points by B3LYP-D4 in C-PCM water in PySCF (31 atoms): 129 s on 8 vCPUs (AMD EPYC).", "a search of outer waters by a learned potential (OrbMol-v2, with a cheap continuum), 7 runs (48 to 70 atoms): 1,015 to 2,140 s each on 32 vCPUs (AMD EPYC).", "relaxation with outer waters by B3LYP-D4 in C-PCM water, in PySCF, 4 runs (48 to 61 atoms): 545 to 1,135 s each on 16 vCPUs (AMD EPYC, Intel Xeon).", "def2-TZVPD single points in PySCF, in three functionals in SMD water, 2 runs (61 to 64 atoms): 992 to 1,391 s each on 32 vCPUs (AMD EPYC, Intel Xeon).", "relaxation with outer waters by B3LYP-D4 in C-PCM water, in PySCF, 3 runs (64 to 70 atoms): 789 to 1,326 s each on 32 vCPUs (AMD EPYC, Intel Xeon).", "vibrations with outer waters by B3LYP-D4 in C-PCM water, in PySCF, 14 runs (48 to 67 atoms): 985 to 3,491 s each on 32 vCPUs (AMD EPYC, Intel Xeon).", "def2-TZVPD single points in PySCF, in three functionals in SMD water, 3 runs (48 atoms): 778 to 1,150 s each on 16 vCPUs (AMD EPYC, Intel Xeon).", "a search by a learned potential (OrbMol-v2, with a cheap continuum), with single points and forces by B3LYP-D4 in C-PCM water in PySCF, 2 runs (37 to 40 atoms): 1,623 to 1,859 s each on 16 vCPUs (AMD EPYC).", "def2-TZVPD single points in PySCF, in four functionals in SMD water, and in ωB97M-V also in C-PCM and a vacuum, 2 runs (34 atoms): 1,135 to 1,230 s each on 16 vCPUs (AMD EPYC).", "vibrations by B3LYP-D4 in C-PCM water, in PySCF, 2 runs (31 to 34 atoms): 1,270 to 1,393 s each on 32 vCPUs (AMD EPYC).", "a search for forms with more bound waters by a learned potential (OrbMol-v2, with a cheap continuum), with single points by B3LYP-D4 in C-PCM water in PySCF (37 atoms): 112 s on 16 vCPUs (Intel Xeon).", "def2-TZVPD single points in PySCF, in three functionals in SMD water, 2 runs (67 to 70 atoms): 943 to 1,495 s each on 60 vCPUs (Intel Xeon)."]}